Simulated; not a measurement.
{"formula": "Ti2WAu", "space_group": "P4/mmm", "property": "orbital make-up of the electronic states", "method": {"name": "r²SCAN, with Löwdin's projections of the states", "program": "our DFT code", "known_error": "In our tests on 61 crystals, our DFT code and VASP agreed within 0.05 eV on a centre and 1 point on a share nine times in ten, but another choice of orbitals often changes a share by 10 to 60% of itself, and typically moves a centre by 0.1 eV, or by 0.3 for an early metal's d and 0.7 for a metal's p."}, "notes": ["Our DFT code projects the states on free atoms' orbitals, made orthogonal by Löwdin's method, and our own script averages over energy, so counts and shares are approximate.", "A shell's centre is the mean energy of the middle 80% of its filled states, over all its element's atoms, and its marks are the means around their 10% and 90% points. Its count includes its share of the bonds, so a formally empty shell has one too.", "Energies are from the Fermi level, and states are counted down to −12 eV, or −17 for Ti 3d and W 5d. A shell may have gaps between its marks, so its centre is a mean and needn't be a level. Weight in a distant band can pull a mark far out, and the centre too.", "Densities of states are of both spins, and are converged to about 5%, except beside narrow peaks and in dips. Those at the Fermi level are averaged over about 0.1 eV, so beside a steep edge they take in its tail.", "The rest of the states lies in shells that aren't named, such as most elements' outer s, or in no orbital, as between the atoms. Most metals' empty p shells aren't projected on, so their neighbours' counts and shares take in part of that weight.", "These states are calculated without spin–orbit coupling, which would split Au 5d and W 5d."], "values": {"filled_shells": {"Ti 3d": {"electrons_per_atom": 2.9, "centre_eV": -1.82, "lower_mark_eV": -4.9, "upper_mark_eV": -0.4}, "W 5d": {"electrons_per_atom": 5.2, "centre_eV": -1.91, "lower_mark_eV": -3.9, "upper_mark_eV": -0.6}, "Au 5d": {"electrons_per_atom": 9.5, "centre_eV": -5.46, "lower_mark_eV": -6.2, "upper_mark_eV": -3.8}}, "states_at_the_fermi_level_per_eV_per_atom": 0.8, "mean_states_per_eV_per_atom_in_ranges_from_the_fermi_level": {"−1.5 to 0 eV": 0.97, "−0.3 to 0 eV": 0.76, "0 to 0.3 eV": 0.87, "0 to 1.5 eV": 0.86}, "shares_at_the_fermi_level_percent": {"Ti 3d": 54, "W 5d": 18, "Au 5d": 5, "the rest": 23}, "states_at_the_fermi_level_per_eV_per_atom_of_its_element": {"Ti 3d": 0.87, "W 5d": 0.58, "Au 5d": 0.15}}, "structure": {"cell": {"a": 3.225, "c": 6.274}, "sites": [["Ti", "2g", 0, 0, 0.2333], ["W", "1c", 0.5, 0.5, 0], ["Au", "1d", 0.5, 0.5, 0.5]], "relaxed_in": "r²SCAN", "starting_structure": "a calculated one from the Alexandria database"}, "ground_state": {"method": "r²SCAN", "program": "our DFT code", "energy_above_hull_meV_per_atom": 36, "magnetic_order": "none"}, "notes_on_the_results": {"notes": ["Within 1.5 eV of the Fermi level the density of states, per eV and atom and averaged over about 0.1 eV, is highest (1.37) at −1.20 eV. It stays above half of that from −2.78 to +0.88 eV, which reaches beyond those 1.5 eV. Within 1.5 eV of the Fermi level it is lowest (0.55) at +0.95 eV."]}, "run_times": {"this_property": ["Our DFT code, r²SCAN single point with density of states (4 atoms, 726 k-points, 4,400-point k-mesh for the density of states): 20 s on 4 vCPUs (AMD EPYC)."]}}